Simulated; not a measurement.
{"formula": "B2SO6", "space_group": "Ibam", "property": "phonon spectrum", "method": {"name": "harmonic phonons by finite displacements in r²SCAN", "program": "The DFT code for the forces and phonopy 4.13 for the interpolation, with our own scripts for the force constants and sums", "known_error": "In our tests of r²SCAN on insulators without moments, the highest optical frequency at Γ, without any longitudinal shift, was typically 1.3% from the measured one (91 crystals) and the entropy at 298 K 1.2% (62), with nine in ten within about 6 and 4%, but one soft polar mode was 30% too low."}, "notes": ["The force constants are from frozen waves at 5 distinct wavevectors, on a superlattice that is at least 8 Å across.", "The LO–TO splitting is from Born charges and ε∞ found by perturbation theory with r²SCAN.", "The optical frequencies at Γ are without the shift of the longitudinal modes.", "On a superlattice under 10 Å across the displacements may be off by 5% or more, since it has few of the long waves on which they rest.", "The sums over the modes are given whether or not the crystal survives to each temperature, and leave out anharmonicity and thermal expansion.", "An instability between the calculated wavevectors could be missed, as could a weak one to a uniform strain.", "The Debye temperature is that of a Debye spectrum with the same mean frequency, and can lie far from the usual one, which rests on the sound waves.", "The dispersion's lines are in the reciprocal axes of the conventional cell, and run from Γ up to the wave that doubles the primitive cell. A point with * is interpolated, which is least sure for the lowest branches, and can make a real mode imaginary. At ζ = 0 the longitudinal modes have their shift for that direction. On a superlattice under 10 Å across, a low mode with * can be off by half or more, as one was in our test of HfVGe.", "Wavevectors q are in the reciprocal axes of the conventional cell.", "The remaining notes are on the crystal's structure and ground state.", "The gap in r²SCAN is typically 20 to 30% too narrow, by our tests."], "structure": {"cell": {"a": 4.415, "b": 9.622, "c": 8.169}, "sites": [["B", "8j", 0.1111, 0.1844, 0], ["S", "4a", 0, 0, 0.25], ["O", "8j", 0.1998, 0.7979, 0], ["O", "16k", 0.2054, 0.0861, 0.1488]], "relaxed_in": "r²SCAN", "starting_structure": "a calculated one from the Alexandria database"}, "values": {"has_imaginary_modes": false, "highest_frequency_cm-1": 1470, "optical_frequencies_at_gamma_cm-1": [54, 98, 133, 180, 208, 214, 225, 274, 318, 319, 332, 338, 343, 366, 381, 398, 457, 463, 471, 472, 488, 519, 555, 578, 595, 606, 608, 615, 622, 673, 674, 677, 703, 716, 748, 903, 941, 1010, 1037, 1041, 1046, 1101, 1105, 1110, 1183, 1245, 1248, 1272, 1272, 1308, 1331], "highest_longitudinal_frequency_at_gamma_cm-1": 1470, "frequencies_at_zone_boundary_cm-1": {"q = (0, 1/2, 1/2)": [89, 89, 118, 118, 161, 161, 204, 204, 212, 212, 254, 254, 329, 329, 337, 337, 412, 412, 445, 445, 455, 455, 482, 482, 555, 555, 582, 582, 597, 597, 628, 628, 670, 670, 729, 729, 794, 794, 916, 916, 1027, 1027, 1067, 1067, 1103, 1103, 1198, 1198, 1255, 1255, 1273, 1273, 1324, 1324], "q = (1/2, 1/2, 0)": [97, 98, 106, 128, 160, 201, 225, 261, 263, 272, 278, 281, 333, 337, 355, 376, 388, 393, 432, 446, 451, 456, 458, 488, 511, 519, 539, 579, 582, 592, 602, 611, 612, 617, 670, 710, 763, 788, 958, 965, 970, 1005, 1038, 1054, 1090, 1101, 1131, 1162, 1173, 1224, 1378, 1397, 1414, 1417], "q = (0, 0, 1)": [113, 119, 124, 152, 170, 179, 201, 213, 216, 229, 235, 308, 320, 334, 337, 344, 347, 380, 396, 401, 431, 455, 489, 501, 525, 530, 566, 587, 594, 612, 614, 651, 665, 702, 750, 783, 799, 809, 899, 914, 1017, 1044, 1055, 1087, 1102, 1102, 1219, 1221, 1233, 1274, 1276, 1278, 1285, 1351], "q = (1/2, 0, 1/2)": [130, 130, 140, 140, 190, 190, 207, 207, 249, 249, 285, 285, 338, 338, 385, 385, 405, 405, 445, 445, 454, 454, 490, 490, 529, 529, 540, 540, 587, 587, 607, 607, 616, 616, 666, 666, 781, 781, 966, 966, 993, 993, 1025, 1025, 1105, 1105, 1147, 1147, 1203, 1203, 1388, 1388, 1414, 1414]}, "dispersion_cm-1": {"(ζ, 0, 0)": {"ζ = 0": [0, 0, 0, 54, 98, 133, 180, 208, 214, 225, 274, 318, 319, 332, 338, 343, 366, 381, 398, 457, 463, 471, 472, 488, 519, 555, 578, 595, 606, 608, 618, 622, 673, 674, 677, 703, 726, 748, 903, 948, 1010, 1037, 1041, 1046, 1101, 1105, 1110, 1202, 1245, 1248, 1272, 1308, 1331, 1470], "ζ = 1/2*": [74, 117, 125, 141, 165, 166, 221, 239, 250, 276, 277, 309, 320, 339, 354, 389, 394, 404, 425, 425, 458, 458, 460, 491, 502, 517, 551, 570, 580, 584, 605, 611, 617, 634, 649, 715, 762, 793, 955, 961, 973, 1007, 1039, 1055, 1088, 1105, 1130, 1161, 1173, 1225, 1370, 1407, 1407, 1424], "ζ = 1": [113, 119, 124, 152, 170, 179, 201, 213, 216, 229, 235, 308, 320, 334, 337, 344, 347, 380, 396, 401, 431, 455, 489, 501, 525, 530, 566, 587, 594, 612, 614, 651, 665, 702, 750, 783, 799, 809, 899, 914, 1017, 1044, 1055, 1087, 1102, 1102, 1219, 1221, 1233, 1274, 1276, 1278, 1285, 1351]}, "(0, ζ, 0)": {"ζ = 0": [0, 0, 0, 54, 98, 133, 180, 208, 214, 225, 274, 318, 319, 332, 338, 343, 366, 385, 398, 463, 471, 472, 488, 502, 519, 555, 578, 600, 606, 608, 615, 622, 674, 677, 703, 716, 748, 800, 903, 941, 1010, 1041, 1046, 1101, 1105, 1110, 1183, 1210, 1247, 1248, 1272, 1272, 1331, 1351], "ζ = 1/2*": [79, 97, 106, 124, 141, 158, 178, 201, 207, 222, 240, 327, 329, 334, 344, 344, 348, 360, 398, 441, 450, 480, 482, 500, 518, 547, 557, 590, 595, 611, 612, 659, 670, 674, 749, 750, 766, 799, 910, 923, 1013, 1045, 1051, 1099, 1101, 1106, 1188, 1212, 1243, 1268, 1272, 1273, 1315, 1351], "ζ = 1": [113, 119, 124, 152, 170, 179, 201, 213, 216, 229, 235, 308, 320, 334, 337, 344, 347, 380, 396, 401, 431, 455, 489, 501, 525, 530, 566, 587, 594, 612, 614, 651, 665, 702, 750, 783, 799, 809, 899, 914, 1017, 1044, 1055, 1087, 1102, 1102, 1219, 1221, 1233, 1274, 1276, 1278, 1285, 1351]}, "(0, 0, ζ)": {"ζ = 0": [0, 0, 0, 54, 98, 133, 189, 208, 214, 225, 274, 318, 319, 332, 343, 366, 381, 398, 457, 463, 464, 471, 472, 488, 555, 578, 595, 601, 608, 615, 622, 673, 674, 677, 703, 716, 748, 817, 903, 941, 1010, 1037, 1041, 1046, 1105, 1110, 1183, 1204, 1245, 1248, 1272, 1272, 1308, 1331], "ζ = 1/2*": [72, 97, 115, 142, 143, 173, 175, 190, 217, 235, 252, 265, 291, 317, 343, 368, 427, 431, 435, 441, 456, 456, 478, 510, 535, 547, 588, 592, 598, 598, 620, 648, 666, 688, 728, 759, 764, 804, 899, 928, 1025, 1035, 1044, 1065, 1093, 1112, 1195, 1211, 1241, 1267, 1272, 1274, 1292, 1337], "ζ = 1": [113, 119, 124, 152, 170, 179, 201, 213, 216, 229, 235, 308, 320, 334, 337, 344, 347, 380, 396, 401, 431, 455, 489, 501, 525, 530, 566, 587, 594, 612, 614, 651, 665, 702, 750, 783, 799, 809, 899, 914, 1017, 1044, 1055, 1087, 1102, 1102, 1219, 1221, 1233, 1274, 1276, 1278, 1285, 1351]}}, "density_of_states": {"bin_width_cm-1": 100, "percent_of_modes": [2, 11, 9, 10, 12, 10, 10, 6, 0, 4, 8, 7, 4, 5, 1]}, "mean_frequency_cm-1": 638, "mean_frequency_by_element_cm-1": {"B": 781, "S": 699, "O": 580}, "debye_temperature_of_the_mean_frequency_K": 1224, "widest_gap_cm-1": 81, "branch_groups": [{"branches": 38, "range_cm-1": [0, 817], "kinetic_energy_percent": {"O": 73, "B": 18}}, {"branches": 16, "range_cm-1": [898, 1470], "kinetic_energy_percent": {"O": 52, "B": 32, "S": 16}}], "zero_point_energy_meV_per_atom": 118.6, "vibrational_free_energy_meV_per_atom": {"50 K": 119, "100 K": 118, "200 K": 114, "298 K": 105, "600 K": 51, "1000 K": -67}, "vibrational_entropy_J_per_K_mol_atoms": {"50 K": 0.5, "100 K": 2.1, "200 K": 6.5, "298 K": 10.9, "600 K": 22.7, "1000 K": 33.7}, "isochoric_heat_capacity_J_per_K_mol_atoms": {"50 K": 1.2, "100 K": 3.9, "200 K": 9.2, "298 K": 13.3, "600 K": 20.0, "1000 K": 22.8}, "isochoric_specific_heat_at_298_K_J_per_g_K": 0.8, "mean_on_site_force_constant_N_per_m": {"B": 489, "S": 1248, "O": 435}, "rms_displacement_along_one_axis_at_298_K_Å": {"B": 0.08, "S": 0.068, "O": 0.087}, "rms_displacement_along_one_axis_at_0_K_Å": {"B": 0.055, "S": 0.039, "O": 0.055}, "rms_displacement_by_axis_at_298_K_Å": {"B": {"a": 0.064, "b": 0.081, "c": 0.093}, "S": {"a": 0.069, "b": 0.077, "c": 0.057}, "O": {"a": 0.073, "b": 0.096, "c": 0.089}}}, "ground_state": {"method": "r²SCAN", "program": "dft", "energy_above_hull_meV_per_atom": 34, "magnetic_order": "none"}, "notes_on_the_results": {"notes": ["The zone's boundary is listed only where a wave doubles the cell. The softest mode there has 72% of its kinetic energy on O, 16% on S and 12% on B. O moves furthest."]}, "run_times": {"this_property": ["r²SCAN single point, 17 runs (18 atoms, 64 k-points): 12 to 19 s each on 4 vCPUs (AMD EPYC), summing to 4.2 min.", "r²SCAN single point, 52 runs (36 atoms, 32 k-points): 7 to 12 s each on 16 vCPUs (AMD EPYC), summing to 7.5 min.", "r²SCAN DFPT permittivity and Born charges with their ground state (18 atoms, 72 k-points, further k-points of its own for the field's response): 10 s on 16 vCPUs (AMD EPYC).", "phonopy, phonon spectrum and thermal properties from given force constants (18 atoms): 6 s on 4 vCPUs (AMD EPYC).", "phonopy, phonon density of states from given force constants (18 atoms): 4 s on 4 vCPUs (AMD EPYC).", "phonopy, phonon dispersion from given force constants (18 atoms): 1 s on 4 vCPUs (AMD EPYC).", "Together these used 2.3 vCPU-hours."]}}